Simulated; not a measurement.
{"formula": "Al2SiO5", "space_group": "P-1", "property": "point defect", "of": {"defect": "B on Si's site", "site": ["Si", "2i", 0.2065, 0.7037, 0.065]}, "method": {"name": "HSE06 supercell at one k-point, with the atoms relaxed from where r²SCAN left them after a search in PBEsol, and corrected for its size, with r²SCAN's changes of energy in a larger supercell of 224 atoms", "program": "VASP 6.6.1, with our DFT code for the band gap and the permittivities, and pydefect 0.10.1 for the correction", "known_error": "Only two deep acceptors' levels were checked, which were 0.06 and 0.13 eV deeper than measured; it binds localised holes less deeply than our study in r²SCAN, by up to 2 eV in the widest gaps; those tests had no larger supercell and no relaxation in the hybrid."}, "notes": ["Each charge's spin was chosen at a k-point that splits degenerate levels, and in PBEsol unless another came close there, so a higher one may be the true one. Only the nearest neighbours are listed, so longer bonds may be left out. An element's sites are numbered in the order in which the structure lists them.", "The remaining notes are on the crystal's structure and ground state.", "The gap in r²SCAN is typically 20 to 30% too narrow, by our tests."], "caution": "Some of these results are doubtful; see the notes after them.", "structure": {"cell": {"a": 5.572, "b": 7.126, "c": 7.851, "alpha": 74, "beta": 89.98, "gamma": 78.88}, "sites": [["Al", "2i", 0.042, 0.3246, 0.296], ["Al", "2i", 0.1405, 0.9004, 0.3864], ["Al", "2i", 0.3357, 0.1115, 0.083], ["Al", "2i", 0.4504, 0.7028, 0.6988], ["Si", "2i", 0.2065, 0.7037, 0.065], ["Si", "2i", 0.3106, 0.2912, 0.6684], ["O", "2i", 0.0344, 0.2911, 0.0533], ["O", "2i", 0.0711, 0.2823, 0.5547], ["O", "2i", 0.1392, 0.8785, 0.6307], ["O", "2i", 0.1669, 0.8914, 0.1524], ["O", "2i", 0.2558, 0.4983, 0.2309], ["O", "2i", 0.2555, 0.501, 0.7249], ["O", "2i", 0.3192, 0.1223, 0.3151], ["O", "2i", 0.3711, 0.1094, 0.8532], ["O", "2i", 0.4352, 0.7167, 0.9354], ["O", "2i", 0.4549, 0.7249, 0.4546]], "relaxed_in": "r²SCAN", "starting_structure": "a measured one from the Crystallography Open Database"}, "values": {"host_band_gap_eV": 7.72, "stable_charges": [1, 0, -1], "further_charges_may_be_stable": true, "transition_levels": [{"charges": "+1/0", "above_valence_band_eV": 0.69, "below_conduction_band_eV": 7.03}, {"charges": "0/-1", "above_valence_band_eV": 1.49, "below_conduction_band_eV": 6.23}], "capture_of_a_carrier": {"charge_before": 0, "captures": "electron", "zero_phonon_line_eV": 6.23, "relaxation_energy_eV": 1.77, "mean_phonon_energy_meV": 87, "huang_rhys_factor": 20.3, "classical_barrier_to_nonradiative_capture_eV": 2.8, "emission_peak_if_radiative_eV": 4.46, "emission_width_at_300_K_eV": 0.96}}, "ground_state": {"method": "r²SCAN", "program": "our DFT code", "energy_above_hull_meV_per_atom": 0, "magnetic_order": "none"}, "notes_on_the_results": {"notes": ["Charges from +1 to −1 were calculated, in a supercell of 96 atoms whose images lie 9.6 Å apart. There, at one mean-value k-point, away from Γ, VASP relaxed 36 defect structures with PBEsol, and then, with r²SCAN, the best at each charge that the defect held. A relaxation stops, often at its first step in the second functional, once it is predicted to gain under 4 meV more in the first or 8 meV in the second, and that gain is counted. One that runs out of steps may have up to 50 meV left. The size correction (after Kumagai and Oba) uses a static permittivity of 7.7 to 8.3 by axis. Each of two sites of Si had its own search through the charges. The numbers here are for the site Si1, on which the defect costs least in r²SCAN, to within 0.05 eV, at a charge of 0.", "VASP then relaxed the perfect cell and four of the defect's structures in HSE06, on the same lattice. The perfect cell's atoms moved by up to 0.01 Å, which gained 0.01 eV, and the defect's structures were given the same moves beforehand. The valence-band top is the perfect cell's highest level, moved by r²SCAN's step from its k-point to the true top. The gap of 7.72 eV is HSE06's by our DFT code on r²SCAN's structure, plus the 0.02 eV by which relaxing widened it at the cell's k-point.", "With r²SCAN, VASP also relaxed the states that are stable or nearly so in a larger supercell, of 224 atoms whose images lie 13.2 Å apart, and corrected them likewise. That changed their energies by −0.01 eV at 0 and +0.02 eV at −1. HSE06 wasn't run in that cell, and its energies at those charges are given the same changes.", "As the Fermi level rises through the gap, the defect's charge goes from +1 to 0, then −1. (+1/0) lies 0.69 eV above the valence-band top and 7.03 eV below the conduction-band bottom. (0/−1) lies 1.49 eV above the valence-band top and 6.23 eV below the conduction-band bottom.", "Counting from the valence-band top, the study from r²SCAN's energies, in HSE06's gap of 7.70 eV on r²SCAN's structure, has (0/−1) at 2.38 eV. That study's energy at a charge of 0 isn't plain r²SCAN's, whose self-interaction tends to spread a carrier. The trapped hole's energy is taken from its orbital, as calculated in the same structure without that carrier.", "At a charge of −1, it has 4 O at 1.49 to 1.54 Å, where Si had 4 O at 1.63 Å. At a charge of 0, with one unpaired electron and 81% of the atoms' spin on one O, it has 4 O at 1.47 to 1.61 Å, where Si had 4 O at 1.63 Å. At a charge of +1, with two unpaired electrons and 80% of the atoms' spin on two O, it has 4 O at 1.43 to 1.58 Å, where Si had 4 O at 1.63 Å.", "The defect's own relaxation in HSE06 gained 0.56 eV at +1, 0.01 eV at 0 and 0.01 eV at −1. With self-interaction taken out, the study in r²SCAN traps a hole 2.38 eV from the valence-band top, at a charge of 0. Methods can differ by half an eV or more on such a carrier, even on one structure.", "At a charge of 0 the defect can capture an electron from the conduction-band bottom, which frees 6.23 eV. The atoms then move, by 1.8 amu^½ Å in mass-weighted distance, and give 1.77 eV to phonons, so the emission peaks at 4.46 eV. Of that relaxation, 0.48 eV is the correction for the cell's size, mostly for the ions' polarisation beyond it. The motion and its forces are only those within the cell. By the forces that set off that motion, the phonons' mean energy is 87 meV, and so the Huang–Rhys factor is 20. That makes the band 0.92 eV wide at half its height in the cold, and 0.96 eV at 300 K. The two states' parabolas cross 2.8 eV up, which is the classical barrier to capture without light. Any error in HSE06's gap passes into these energies. Stiff modes rule the phonons' mean energy, so the Huang–Rhys factor is a lower bound. In our one test, HSE06 put the emission of C in GaN 0.6 eV too low.", "The levels on the other site are only for information, and are from r²SCAN's energies in the first supercell, counted from HSE06's valence-band top. On Si2 it costs 0.06 eV more in mid-gap, and has (+1/0) unsettled at 0.11 eV; (0/−1) at 2.39 eV.", "No starting structure put a second hole into the first one's distortion, so a state with two may lie lower than any here, which would deepen its level or add one.", "HSE06 often makes so wide a gap too narrow, by a few tenths of an eV or, in the widest, by over 2 eV, so levels may lie further from one edge or both than is given, and one just inside the true gap may be missed."]}, "run_times": {"this_property": ["Our DFT code, r²SCAN single point (32 atoms, 36 k-points): 6 s on 16 vCPUs (AMD EPYC).", "Our DFT code, HSE06 single point with band energies (32 atoms, 24 k-points, bands at 5 k-points): 2.2 min on 16 vCPUs (AMD EPYC).", "Our DFT code, r²SCAN single point with band energies (32 atoms, 72 k-points, bands at 4 k-points): 13 s on 16 vCPUs (AMD EPYC).", "Our DFT code, r²SCAN DFPT Γ-point phonons, permittivity and Born charges with their ground state (32 atoms, 36 k-points, further k-points of its own for the field's response): 88 s on 16 vCPUs (AMD EPYC).", "pydefect, finite-size charge corrections, 58 runs: 2 to 4 s each on 4 vCPUs (AMD EPYC), summing to 2.4 min.", "Its runs, timed or not, include those on the perfect crystal, and the semilocal search for the defect's structures."]}}